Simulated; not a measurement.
{"step": "HCOOH* → HCO* + OH*", "covered_by": "Cl*, 6 in the cell, or 5.6 a nm²", "face": "Rh(211)", "about": "Part of a network of reactions for the thermal atomic layer deposition of Rh on itself. The slab was cut from the crystal at rev-vdW-DF2's lattice (a = 3.811 Å), and is 8.4 Å thick, with its lowest 50% of atoms held. It has (111) terraces three atoms wide, between (100) steps. In rev-vdW-DF2's tests of this slab with Cl, CO and an adatom, a finer k-mesh than the energies' moved an energy of adsorption by up to 0.02 eV (1.3%), a wider cell (where the site was the same) by 0.006 eV (0.4%), and more held layers by 0.03 eV (1.7%), where the percentages are of those energies' mean size. The clean slab has no moment in rev-vdW-DF2, but r²SCAN+rVV10 has a magnetic state that is 2 meV an atom lower, which isn't used.", "method": "Plane-wave PAW DFT in our DFT code. rev-vdW-DF2 made the structures and vibrations, from starts that learned potentials proposed, and r²SCAN+rVV10, optB88-vdW and RPBE are single points on those structures. optB88-vdW is close kin to rev-vdW-DF2, so their agreement shows little. RPBE has no dispersion, so it binds large fragments too weakly, to the slab and to each other. A star marks what is adsorbed. Energies are electronic, with no zero-point energy unless they say so. PET-MAD ran with D3 dispersion. The slab is Rh72, with its lowest 36 atoms held, in a cell of 1.07 nm² by 25 Å, with a dipole correction. Its k-mesh is 2×2 shifted for structures and 3×3 for energies, which are extrapolated from a Gaussian smearing of 0.2 eV. Each energy had a search for lower electronic states. rev-vdW-DF2's also tested for a magnet, and the other methods have spin only where it found one. In a bond or a structure the slab's atoms are marked (s) and the layer's (l), and z is from the slab's highest atom under the layer alone. Atoms count as bonded within 1.22 times the sum of their covalent radii plus 0.1 Å, and hollows of different stacking aren't told apart. Wavenumbers are with the slab held still, so by the reduced mass the stretch of a bond to one of its atoms is too low, by up to about half where that atom is much the lighter. The layer is held still too, so the stretch of a heavy atom's bond to one of its light atoms can be several times too low. The layer's copies are spectators, and whatever the equation names is added to them. Every structure has that same count, which stay whole on the slab but are arranged anew, and its energy is taken against the layer alone, as its own search arranged it, which needn't be the lowest way. What is added can squeeze the spectators into the rest of a small cell, which can cost more than on a wide face at this coverage. Only a metal atom that is added, bare or in a complex, may bond to spectators, and not if one of its ligands is their like. Any other bond to one counts as another species, and so as another step. Whether such a layer would form, or last at a process's temperature, isn't tested here. Each reactant and product is at its lowest found, in a cell of its own with the whole layer.", "the_layer_alone_in_rev-vdW-DF2": {"copies_by_their_bonds": {"Cl to 3 Rh": 3, "Cl to 2 Rh": 3}}, "search": "The learned potential PET-MAD began 18 scans and 40 guesses with the bonds half made, tried tops in 96 further arrangements of the spectators, and refined the lowest. DFT tried 3 of its lowest paths, and a lower one may exist. Moves between sites, of the spectators too, are taken to be faster than the step.", "known_errors": ["Against 15 barriers of small molecules on Ru, Rh, Ir and NiAl, derived from measurements (three are those of functionals that match molecular beams, one of them RPBE), the mean absolute error was 0.41 eV (46% of the mean size) in rev-vdW-DF2, 0.50 (55%) in r²SCAN+rVV10, 0.35 (39%) in optB88-vdW and 0.16 (18%) in RPBE. On average rev-vdW-DF2 put the 7 from the gas 0.56 eV (77%) too low, the 5 splittings on the surface 0.29 eV (31%) too low and the 3 recombinations 0.28 eV (22%) too high. In rev-vdW-DF2, 29 differences between them of over 0.2 eV (0.87 on average) were 58% off, and 86% had the right sign. So rev-vdW-DF2 missed our pass mark (0.2 eV and 25%, with differences under 50% off and 85% right in sign). RPBE met it. Trends between faces are barely tested. No measured case had a halogen, a precursor or a large ligand, or was on Mo or a silicide.", "That check is of clean faces. Among spectators only two values were checked, water's binding among O on Ru and CO's barrier to burning among O on Rh (with 0.44 of a layer, against the measured 0.5), and the mean absolute error was 0.18 eV (20% of the mean size) in rev-vdW-DF2, 0.33 (37%) in r²SCAN+rVV10, 0.18 (21%) in optB88-vdW and 0.27 (30%) in RPBE. These are too few for a pass.", "A lower arrangement may exist. A fragment that is no step's reactant has seldom had such a start.", "Of 161 random states and tops on covered faces, a search twice as long from another seed found one lower by over 0.1 eV for 29 (18%), by 1.12 eV at most, and only a higher one for 25. It found one for 1 of the 2 that had none.", "In 14 random cases with no spin in the narrower cells, VASP's r²SCAN+rVV10 gave the saddles' heights over their two ends within 0.008 eV of this program's on average (1.0% of their mean size), and 0.04 eV at worst."], "outcome": "The top is a saddle that was converged on DFT's forces, with a negative curvature along its mode. DFT relaxations from its two sides gave the structures before and after it. Those could stop at 0.05 eV/Å, so either may be a shelf and no true minimum.", "top_above_the_reactants_eV": {"covered": {"rev-vdW-DF2": 1.0, "r²SCAN+rVV10": 0.91, "optB88-vdW": 1.05, "RPBE": 1.45, "range": "0.54 eV, 49% of their mean size (0.14 eV without RPBE)"}, "clean": {"rev-vdW-DF2": 0.65, "r²SCAN+rVV10": 0.61, "optB88-vdW": 0.64, "RPBE": 0.89}}, "top_above_the_free_molecule_eV": {"covered": {"rev-vdW-DF2": 0.44, "r²SCAN+rVV10": 0.16, "optB88-vdW": 0.39, "RPBE": 1.64, "range": "1.48 eV, 225% of their mean size (0.28 eV without RPBE)", "signs": "agree"}, "clean": {"rev-vdW-DF2": -0.35, "r²SCAN+rVV10": -0.59, "optB88-vdW": -0.39, "RPBE": 0.51}}, "top_above_the_products_eV": {"covered": {"rev-vdW-DF2": 0.68, "r²SCAN+rVV10": 0.67, "optB88-vdW": 0.72, "RPBE": 0.87, "range": "0.20 eV, 27% of their mean size (0.05 eV without RPBE)"}, "clean": {"rev-vdW-DF2": 1.19, "r²SCAN+rVV10": 1.41, "optB88-vdW": 1.08, "RPBE": 0.95}}, "reaction_energy_eV": {"covered": {"rev-vdW-DF2": 0.32, "r²SCAN+rVV10": 0.24, "optB88-vdW": 0.32, "RPBE": 0.58, "range": "0.34 eV, 93% of their mean size (0.08 eV without RPBE)", "signs": "agree"}, "clean": {"rev-vdW-DF2": -0.54, "r²SCAN+rVV10": -0.8, "optB88-vdW": -0.45, "RPBE": -0.06}}, "rise_of_the_top_from_the_clean_face_eV": {"rev-vdW-DF2": 0.79, "r²SCAN+rVV10": 0.74, "optB88-vdW": 0.79, "RPBE": 1.13, "range": "0.39 eV, 45% of their mean size (0.05 eV without RPBE)", "signs": "agree"}, "rates": {"about": "By transition-state theory, at kT/h over the highest in free energy of the top and the two sides, with no tunnelling, diffusion or count of equivalent paths. Where two fragments meet, a constant is per site, and is to be multiplied by both coverages. The adsorbate's atoms vibrate harmonically on a rigid slab, with imaginary modes and those under 50 cm⁻¹ raised to that, which understates the entropy of what is loosely bound. They leave out the layer's own vibrations and the entropy of its arrangements.", "°C": [200, 300, 400], "forward": {"rev-vdW-DF2_zero_point_change_to_the_top_eV": -0.08, "rev-vdW-DF2_prefactor_over_the_top_at_300_°C_per_s": "7.1e+11", "log10_rate_constant_per_s": {"rev-vdW-DF2": [2.0, 3.8, 5.0], "r²SCAN+rVV10": [3.0, 4.6, 5.7], "optB88-vdW": [1.6, 3.4, 4.7], "RPBE": [-2.8, -0.2, 1.6], "range": [5.8, 4.8, 4.1], "range_without_RPBE": [1.4, 1.2, 1.0]}}, "backward": {"rev-vdW-DF2_zero_point_change_to_the_top_eV": -0.01, "rev-vdW-DF2_prefactor_over_the_top_at_300_°C_per_s": "8.8e+12", "log10_rate_constant_per_s": {"rev-vdW-DF2": [5.8, 7.0, 8.0], "r²SCAN+rVV10": [6.0, 7.2, 8.1], "optB88-vdW": [5.4, 6.7, 7.7], "RPBE": [3.8, 5.4, 6.5], "range": [2.2, 1.8, 1.6], "range_without_RPBE": [0.6, 0.5, 0.4]}}, "from_the_gas": {"about": "Of an ideal gas that is trapped at every collision, and then either leaves or takes this step, on 15 sites a nm². It assumes a free way to where the path begins, which may be a ready hole in the layer, so the real chance may be orders of magnitude lower.", "collisions_per_site_and_s_at_10_Pa": [12000.0, 11000.0, 10000.0], "log10_chance_per_collision_if_the_way_in_is_free": {"rev-vdW-DF2": [-9.1, -8.2, -7.6], "r²SCAN+rVV10": [-6.1, -5.7, -5.5], "optB88-vdW": [-8.6, -7.8, -7.2], "RPBE": [-21.9, -18.8, -16.6], "range": [15.8, 13.1, 11.1], "range_without_RPBE": [3.0, 2.5, 2.1]}}}, "in_rev-vdW-DF2": {"apart": {"HCOOH*": "O to 1 Rh", "HCO*": "C to 2 Rh; O to 1 Rh", "OH*": "O to 2 Rh"}, "along_the_path": {"before": {"eV_against_the_top_on_the_structures_mesh": -0.29, "parting_C2–O4_Å": 1.48, "bonded": "O to 1 Rh (×2); C to 1 Rh"}, "top": {"eV_against_the_top_on_the_structures_mesh": 0.0, "parting_C2–O4_Å": 2.09, "bonded": "O to 1 Rh (×2); C to 1 Rh"}, "after": {"eV_against_the_top_on_the_structures_mesh": -0.28, "parting_C2–O4_Å": 3.03, "bonded": "O to 1 Rh; C to 1 Rh; O to 2 Rh"}}, "at_the_top": {"bonds_to_the_slab_Å": {"O1–Rh(s)": [2.15], "C2–Rh(s)": [1.98], "O4–Rh(s)": [2.03]}, "own_bonds_Å": {"O1–C2": 1.25, "C2–H3": 1.11, "O4–H5": 0.98}, "bader_charge_e": -0.5, "bader_charges_e": {"O1": -1.04, "C2": 0.82, "H3": 0.12, "O4": -0.94, "H5": 0.54}, "work_function_eV": {"the_layer_alone": 5.68, "with_it": 5.52}, "wavenumbers_cm-1": "205i 120 150 209 320 364 425 521 559 784 830 1121 1433 2927 3562", "to_the_nearest_spectators_Å": ["O1–Cl(l) 2.97", "H5–Cl(l) 3.15", "C2–Cl(l) 3.26"], "structure_Å": "O1 0.00 0.00 2.00; C2 -1.12 0.50 1.76; H3 -1.86 0.67 2.57; O4 -2.19 -1.17 1.12; H5 -1.69 -1.93 1.50; Rh(s) 0.96 0.07 0.07; Rh(s) -1.20 1.61 0.12; Rh(s) -1.52 -0.86 -0.77; Cl(l) 2.92 0.13 1.46; Cl(l) -1.34 -5.06 1.56; Cl(l) 0.28 3.32 0.93"}}, "notes": ["In RPBE the reactant lies above the free molecule at this structure, so barriers and rates from that state mean little there."], "run_times": ["a search for a fragment's layers with the learned potential PET-MAD (90 atoms): 3,252 s on 16 vCPUs (AMD EPYC).", "anneals by molecular dynamics, and relaxations with a learned potential, and not DFT (78 atoms): 102 s on one shared H100.", "relaxations with a learned potential, and not DFT (78 atoms): 1 s on one shared H100.", "rev-vdW-DF2 relaxation of a slab in our DFT code, 5 runs (78 atoms): 85 to 139 s each on 16 vCPUs (AMD EPYC, Intel Xeon).", "rev-vdW-DF2 single point on a slab in our DFT code, with a search for lower electronic states, 3 runs (78 to 83 atoms): 26 to 336 s each on 16 vCPUs (AMD EPYC).", "a search for a fragment's poses with the learned potential PET-MAD (77 atoms): 394 s on 16 vCPUs (AMD EPYC).", "a search for a step's saddles with the learned potential PET-MAD, 2 runs (77 to 83 atoms): 1,252 to 1,429 s each on 16 vCPUs (Intel Xeon).", "a search for a fragment's poses among spectators with the learned potential PET-MAD (83 atoms): 452 s on 16 vCPUs (Intel Xeon).", "rev-vdW-DF2 search for a saddle and its ends in our DFT code, with the learned potential PET-MAD choosing the steps (83 atoms): 733 s on 16 vCPUs (AMD EPYC).", "r²SCAN+rVV10 single point on a slab in our DFT code, with a search for lower electronic states, 2 runs (78 to 83 atoms): 249 to 251 s each on 16 vCPUs (AMD EPYC, Intel Xeon).", "optB88-vdW single point on a slab in our DFT code, with a search for lower electronic states, 2 runs (78 to 83 atoms): 67 to 74 s each on 16 vCPUs (AMD EPYC).", "RPBE single point on a slab in our DFT code, with a search for lower electronic states, 2 runs (78 to 83 atoms): 45 to 60 s each on 16 vCPUs (AMD EPYC).", "rev-vdW-DF2 force constants of an adsorbate by finite differences in our DFT code (83 atoms): 601 s on 16 vCPUs (AMD EPYC)."]}